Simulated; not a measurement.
{"formula": "Mg6PtSn2", "space_group": "Immm", "property": "electric field gradients and quadrupole couplings", "method": {"name": "r²SCAN", "program": "dft", "known_error": "These runs use's own PAW data, which differ from the ground state's."}, "notes": ["The gradients are for atoms at rest. Vzz is the tensor's principal value of largest size. A coupling is the size of eQVzz/h, for the isotope's tabulated quadrupole moment Q (Stone, IAEA, INDC(NDS)-0833, 2021). A site's number counts its element's sites in the structure's order.", "Spin–orbit coupling is left out, which can move the gradients at and beside Pt and Sn. In our tests it moved some heavy elements' by next to nothing, and Bi's in Bi₂Se₃ by over half.", "We haven't compared a gradient at Pt with measurement, so the known error doesn't cover it."], "caution": "Some of these results are doubtful; see the notes after them.", "structure": {"cell": {"a": 4.678, "b": 6.686, "c": 13.815}, "sites": [["Mg", "4g", 0, 0.219, 0], ["Mg", "8l", 0, 0.2592, 0.346], ["Pt", "2b", 0, 0.5, 0.5], ["Sn", "4j", 0.5, 0, 0.333]], "relaxed_in": "r²SCAN", "starting_structure": "a calculated one from the Alexandria database"}, "values": {"sites": {"Mg1": {"Vzz_1e21_V_per_m2": -0.87, "asymmetry": 0.72, "isotope": "25Mg", "quadrupole_coupling_size_MHz": 4.21, "highest_NQR_line_MHz": 1.17}, "Mg2": {"Vzz_1e21_V_per_m2": -0.51, "asymmetry": 0.47, "isotope": "25Mg", "quadrupole_coupling_size_MHz": 2.45, "highest_NQR_line_MHz": 0.707}, "Pt": {"Vzz_1e21_V_per_m2": 8.9, "asymmetry": 0.03, "Vzz_axis": "along c"}, "Sn": {"Vzz_1e21_V_per_m2": -7.15, "asymmetry": 0.6}}}, "ground_state": {"method": "r²SCAN", "program": "dft", "energy_above_hull_meV_per_atom": 72, "magnetic_order": "none"}, "notes_on_the_results": {"notes": ["At Pt, a coarser mesh of k-points changes the gradient by 11%.", "By Löwdin's projections in the DFT code, Pt's d orbitals hold 9.60 electrons, and dxy + dx²−y² − (dxz + dyz)/2 − dz² is −0.02, with z along the axis of Vzz. These counts move charge from anions to cations, so they compare only between sites with like neighbours, and to about 0.03 electron. A positive imbalance makes Vzz more positive, but uneven p orbitals, which aren't counted, often outweigh it.", "The gradient at Pt is what is left of large parts that cancel.", "At Mg1, Mg2 and Sn, a coarser mesh of k-points may change the gradient by up to a quarter, or by 0.04 × 10²¹ V/m² where it is small."]}, "run_times": {"this_property": ["r²SCAN single point with electric field gradients (9 atoms, 1,728 k-points): 96 s on 4 vCPUs (Intel Xeon).", "r²SCAN single point with electric field gradients on a coarser k-mesh as a check (9 atoms, 960 k-points): 2.0 min on 4 vCPUs (Intel Xeon).", "r²SCAN single point (9 atoms, 432 k-points): 27 s on 4 vCPUs (AMD EPYC).", "Together these used 16 vCPU-minutes."]}}